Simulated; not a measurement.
{"formula": "Ba7In10", "space_group": "R-3m", "property": "relaxed structure and formation energy", "method": {"name": "r²SCAN", "program": "dft", "known_error": "On alloys and other crystals with few anions or none in our tests, it missed measured formation enthalpies by 0.05 eV per atom and volumes by 1.5% on average. Its competing phases and elements may have used any of our builds. Put on one zero, their energies agreed within 0.13 meV per atom in nine of ten, but about one magnetic run in fifty ended in another state."}, "notes": ["A learned potential took the relaxation's first steps, and DFT finished it. No distortion of lower symmetry was looked for, except any that an order of spins or orbitals brings, so the crystal may be unstable against one.", "The hull is built from a list of measured and predicted phases of these elements, in the same method. Most of those were relaxed by a learned potential and then loosely by DFT, which in a few left the potential's cell as it was.", "The states at the Fermi level are averaged over about 0.1 eV.", "A label such as Ba1 counts that element's sites, in the structure's order.", "The formation energy is relative to bcc Ba and tetragonal In.", "Our list of phases has no other structure of this formula, so none was compared."], "caution": "Some of these results are doubtful; see the notes after them.", "structure": {"cell": {"a": 6.403, "c": 50.959}, "sites": [["Ba", "3a", 0, 0, 0], ["Ba", "6c", 0, 0, 0.1398], ["Ba", "6c", 0, 0, 0.372], ["Ba", "6c", 0, 0, 0.448], ["In", "6c", 0, 0, 0.2107], ["In", "6c", 0, 0, 0.3031], ["In", "18h", 0.1595, 0.8405, 0.9242]], "relaxed_in": "r²SCAN", "before_relaxation": {"source": "a guess, made by putting other elements into another crystal's structure, and relaxing or resizing it with learned potentials", "space_group": "R-3m", "cell": {"a": 6.379, "c": 51.037}, "sites": [["Ba", "3a", 0, 0, 0], ["Ba", "6c", 0, 0, 0.1398], ["Ba", "6c", 0, 0, 0.3716], ["Ba", "6c", 0, 0, 0.4473], ["In", "6c", 0, 0, 0.2103], ["In", "6c", 0, 0, 0.3037], ["In", "18h", 0.1604, 0.8396, 0.9244]]}}, "values": {"formation_energy_eV_per_atom": -0.581, "energy_above_hull_meV_per_atom": 38, "cohesive_energy_eV_per_atom": 2.83, "band_gap_eV": 0.0, "states_at_fermi_level_per_eV_per_atom": 0.42, "unenhanced_sommerfeld_coefficient_mJ_per_K2_per_mol_of_atoms": 1.0, "density_g_per_cm3": 5.81, "volume_Å3_per_atom": 35.47, "magnetic_order": "ferromagnetic", "kind_of_order_is_decided_in_this_method": false, "net_moment_μB_per_formula_unit": 0.58, "dimensions_of_bonding": 3, "is_polar": false, "nearest_neighbours_Å": {"In–In": 3.02, "Ba–In": 3.51}, "neighbours": {"Ba1": "12 In (6 at 4.00 and 6 at 4.25 Å) and 6 Ba at 4.19 Å", "Ba2": "7 In (1 at 3.61, 3 at 3.71 and 3 at 3.80 Å) and 6 Ba (3 at 3.91 and 3 at 4.60 Å)", "Ba3": "10 In (1 at 3.51 and 9 at 3.72 Å) and 4 Ba (1 at 3.87 and 3 at 4.19 Å)", "Ba4": "9 In (3 at 3.72 and 6 at 3.77 Å) and 4 Ba (1 at 3.87 and 3 at 3.91 Å)", "In1": "3 In at 3.07 Å and 7 Ba (1 at 3.61, 3 at 3.72 and 3 at 3.80 Å)", "In2": "3 In at 3.02 Å and 7 Ba (1 at 3.51, 3 at 3.72 and 3 at 4.00 Å)", "In3": "6 In at 3.02 to 3.34 Å and 6 Ba (5 at 3.71 to 3.77 and 1 at 4.25 Å) [icosahedron]"}, "lowest_mixture_of_other_formulas": [{"formula": "BaIn2", "space_group": "Imma", "share_of_atoms": 0.529, "formation_energy_eV_per_atom": -0.655, "structure_is_from": "the Materials Project"}, {"formula": "BaIn", "space_group": "Cmcm", "share_of_atoms": 0.471, "formation_energy_eV_per_atom": -0.579, "structure_is_from": "the Materials Project"}], "energy_above_that_mixture_meV_per_atom": 38}, "notes_on_the_results": {"notes": ["Its moments are too faint for the states to be ranked, so the kind of order isn't decided.", "The relaxed crystal is itself among the listed phases, one built by analogy with a form of Ba₇Al₁₀.", "DFT often gives a metal weak moments that the real one lacks, so this one's may not be real."]}, "run_times": {"relaxation_and_ground_state": ["The learned potential PET-MAD, first guess at the structure, which DFT may not use (17 atoms): 12 s on 4 vCPUs (AMD EPYC).", "r²SCAN single point, 2 runs (17 atoms): 13 s (64 k-points, light settings) and 27 s (16 k-points, spin-polarised) on 4 vCPUs (AMD EPYC).", "r²SCAN single point, 7 runs (17 atoms, 64 k-points, spin-polarised, light settings): 8 to 37 s each on 16 vCPUs, summing to 2.2 min.", "r²SCAN relaxation, 2 runs (17 atoms, spin-polarised): 25 s (169 k-points, 2 steps) and 50 s (100 k-points, 5 steps) on 16 vCPUs.", "r²SCAN single point with band energies (17 atoms, 169 k-points, bands at 59 k-points, spin-polarised): 50 s on 16 vCPUs (AMD EPYC).", "Together these used 73 vCPU-minutes."]}}